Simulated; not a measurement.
{"formula": "Zn4SeS3", "space_group": "P-43m", "property": "band gap under pressure", "method": {"name": "r²SCAN, from cells of slightly less and more volume with the shape and atoms relaxed, at 0 K", "program": "dft", "known_error": "In our tests of r²SCAN on nine mostly stiff crystals without moments, the gap's dE/d ln V was on average 1.0 eV from the measured one and its dE/dP 7 meV per GPa, though a soft crystal's error per GPa can be many times that."}, "notes": ["The remaining notes are on the crystal's structure and ground state.", "The gap in r²SCAN is typically 20 to 30% too narrow, by our tests."], "structure": {"cell": {"a": 5.459}, "sites": [["Zn", "4e", 0.2563, 0.2563, 0.2563], ["Se", "1a", 0, 0, 0], ["S", "3c", 0, 0.5, 0.5]], "relaxed_in": "r²SCAN", "starting_structure": "an ordered model of a disordered alloy, made by putting other elements into a structure from the Materials Project or the Crystallography Open Database and relaxing it with the learned potential PET-OMat"}, "values": {"gap_slope_with_pressure_meV_per_GPa": 53.4, "gap_slope_with_log_volume_eV": -4.0, "least_direct_gap_slope_with_log_volume_eV": -4.0, "hydrostatic_bulk_modulus_GPa": 74.8}, "ground_state": {"method": "r²SCAN", "program": "dft", "energy_above_hull_meV_per_atom": 8, "band_gap_eV": 2.4, "magnetic_order": "none"}, "notes_on_the_results": {"notes": ["With 2% less and more volume (steps of 0.02 in ln V), and the shape and atoms relaxed, the pressure changes by +1.56 and −1.43 GPa, which is a bulk modulus of 74.8 GPa.", "The r²SCAN gap changes by +79 meV when squeezed and by −81 meV when stretched, so dE/d ln V is −4.00 eV and dE/dP is 53.4 meV per GPa.", "The gap stays direct, so the least direct gap has nearly the same slope."]}, "run_times": {"this_property": ["r²SCAN relaxation in a fixed cell, 3 runs (8 atoms, 256 k-points, 2 steps): 10 to 11 s each on 4 vCPUs (AMD EPYC), summing to 31 s.", "r²SCAN single point with band energies, 3 runs (8 atoms, 54 k-points, bands at 18 k-points): 6 s each on 4 vCPUs (AMD EPYC), summing to 18 s.", "Together these used 3.3 vCPU-minutes."]}}